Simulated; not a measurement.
{"formula": "ScNiSb2", "space_group": "P4/nmm", "property": "Mössbauer parameters", "of": {"nucleus": "121Sb"}, "method": {"name": "r²SCAN", "program": "dft", "known_error": "In our tests its isomer shifts missed 16 measured ones by 0.5 mm/s on average, and its quadrupole couplings missed 83 measured ones of various elements, three of them Sb's, by 10% in the median."}, "notes": ["The parameters are for atoms at rest. Velocities are for the γ ray of 37.13 keV. The coupling is eQVzz, for the ground level's tabulated quadrupole moment Q of −543 mb (Stone, IAEA, INDC(NDS)-0833, 2021). A site's number counts its element's sites in the structure's order.", "The isomer shift is against InSb, from the density at the nucleus by a straight line that is fitted to the measured shifts of 16 sites. In our tests that line put InSb itself at +0.47 mm/s, and not at zero. How well it ranks similar crystals hasn't been tested.", "Spin–orbit coupling is left out, which can move the gradients at and beside Sb. In our tests it moved some heavy elements' by next to nothing, and Bi's in Bi₂Se₃ by over half."], "values": {"sites": {"Sb1": {"isomer_shift_mm_per_s": -1.54, "quadrupole_coupling_mm_per_s": 11.61, "Vzz_1e21_V_per_m2": -26.5, "asymmetry": 0, "Vzz_axis": "along c"}, "Sb2": {"isomer_shift_mm_per_s": 1.35, "quadrupole_coupling_mm_per_s": -2.84, "Vzz_1e21_V_per_m2": 6.47, "asymmetry": 0, "Vzz_axis": "along c"}}, "mean_isomer_shift_mm_per_s": -0.1}, "structure": {"origin_choice": 2, "cell": {"a": 4.26, "c": 8.967}, "sites": [["Sc", "2c", 0.25, 0.25, 0.2382], ["Ni", "2a", 0.75, 0.25, 0], ["Sb", "2b", 0.75, 0.25, 0.5], ["Sb", "2c", 0.25, 0.25, 0.8513]], "relaxed_in": "r²SCAN", "starting_structure": "a calculated one from the Alexandria database"}, "ground_state": {"method": "r²SCAN", "program": "dft", "energy_above_hull_meV_per_atom": 159, "magnetic_order": "none"}, "notes_on_the_results": {"notes": ["By Löwdin's projections, Sb1's valence shell holds 1.72 s and 3.46 p electrons, of which the p orbital along the axis of Vzz holds 1.38 electrons, and the two across it 1.04 each on average; Sb2's valence shell holds 1.63 s and 3.82 p electrons, of which the p orbital along the axis of Vzz holds 1.23 electrons, and the two across it 1.29 each on average. These counts move charge from anions to cations, so they compare only between sites with like neighbours, and to about 0.03 electron. In our tests such counts followed large changes of a gradient, but not always those of about 10%. In a few test crystals an s electron was worth about −19 mm/s of shift, and a p electron +1."]}, "run_times": {"this_property": ["r²SCAN single point with electric field gradients (8 atoms, 2,352 k-points): 41 s on 16 vCPUs (Intel Xeon).", "r²SCAN single point with electric field gradients (8 atoms, 1,152 k-points): 46 s on 4 vCPUs (Intel Xeon).", "r²SCAN single point (8 atoms, 512 k-points): 27 s on 4 vCPUs (Intel Xeon).", "Together these used 16 vCPU-minutes."]}}